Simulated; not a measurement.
{"formula": "In4GaBi", "space_group": "Immm", "property": "relaxed structure and formation energy", "method": {"name": "r²SCAN", "program": "dft", "known_error": "On alloys and other crystals with few anions or none in our tests, it missed measured formation enthalpies by 0.05 eV per atom and volumes by 1.5% on average. Its competing phases and elements may have used any of our builds. Put on one zero, their energies agreed within 0.13 meV per atom in nine of ten, but about one magnetic run in fifty ended in another state."}, "notes": ["DFT took every step of the relaxation. No distortion of lower symmetry was looked for, except any that an order of spins or orbitals brings, so the crystal may be unstable against one.", "The hull is built from a list of measured and predicted phases of these elements, in the same method. Most of those were relaxed by a learned potential and then loosely by DFT, which in a few left the potential's cell as it was.", "Without spin–orbit coupling, which lowers free atoms of Tl, Pb, Bi and Po, the cohesive energy is too high.", "The states at the Fermi level are averaged over about 0.1 eV.", "A label such as In1 counts that element's sites, in the structure's order.", "The formation energy is relative to tetragonal In, α-Ga and rhombohedral Bi.", "Our list of phases has no other structure of this formula, so none was compared."], "caution": "Some of these results are doubtful; see the notes after them.", "structure": {"cell": {"a": 5.237, "b": 7.996, "c": 15.69}, "sites": [["In", "4g", 0, 0.3186, 0], ["In", "4i", 0, 0, 0.1755], ["In", "8l", 0, 0.2344, 0.3694], ["Ga", "4e", 0.2581, 0, 0], ["Bi", "4j", 0.5, 0, 0.2936]], "relaxed_in": "r²SCAN", "before_relaxation": {"source": "a calculated one from the Alexandria database", "space_group": "C2/m", "cell": {"a": 16.323, "b": 8.198, "c": 5.316, "beta": 108.41}, "sites": [["In", "4g", 0, 0.18, 0], ["In", "4i", 0.3223, 0, 0.815], ["In", "8j", 0.1297, 0.2283, 0.6273], ["Ga", "4i", 0.4975, 0, 0.2539], ["Bi", "4i", 0.2035, 0, 0.1973]]}}, "values": {"formation_energy_eV_per_atom": 0.07, "energy_above_hull_meV_per_atom": 109, "cohesive_energy_eV_per_atom": 2.38, "band_gap_eV": 0.0, "states_at_fermi_level_per_eV_per_atom": 0.42, "unenhanced_sommerfeld_coefficient_mJ_per_K2_per_mol_of_atoms": 0.99, "density_g_per_cm3": 7.46, "volume_Å3_per_atom": 27.37, "magnetic_order": "none", "formation_energy_with_spin_orbit_eV_per_atom": 0.072, "band_gap_with_spin_orbit_eV": 0.0, "states_at_fermi_level_with_spin_orbit_per_eV_per_atom": 0.46, "dimensions_of_bonding": 3, "is_polar": false, "nearest_neighbours_Å": {"Ga–Ga": 2.53, "In–Ga": 2.88, "In–Bi": 3.21}, "neighbours": {"In1": "2 Ga at 2.88 Å, 5 In (1 at 2.90 and 4 at 3.35 Å) and 2 Bi at 3.55 Å", "In2": "2 Ga at 3.07 Å, 2 Bi at 3.21 Å and 6 In (4 at 3.44 and 2 at 3.57 Å)", "In3": "2 Ga at 3.21 Å, 3 Bi (1 at 3.32 and 2 at 3.43 Å) and 5 In (2 at 3.35, 2 at 3.44 and 1 at 3.57 Å)", "Ga": "2 Ga at 2.53 and 2.70 Å and 8 In (2 at 2.88, 2 at 3.07 and 4 at 3.21 Å)", "Bi": "10 In at 3.21 to 3.55 Å"}, "lowest_mixture_of_other_formulas": [{"formula": "In", "space_group": "Cmce", "share_of_atoms": 0.5, "formation_energy_eV_per_atom": -0.019, "lies_below_the_elements_reference": true, "structure_is_by_analogy": true}, {"formula": "InBi", "space_group": "F-43m", "share_of_atoms": 0.333, "formation_energy_eV_per_atom": -0.087, "structure_is_from": "the Materials Project"}, {"formula": "Ga", "share_of_atoms": 0.167}], "energy_above_that_mixture_meV_per_atom": 109, "lower_form_from_a_second_start": {"space_group": "C2/m", "cell": {"a": 13.703, "b": 6.576, "c": 7.338, "beta": 97.07}, "sites": [["In", "4g", 0, 0.2291, 0], ["In", "4i", 0.2741, 0, 0.8756], ["In", "8j", 0.1064, 0.2326, 0.6258], ["Ga", "4i", 0.44, 0, 0.6934], ["Bi", "4i", 0.2036, 0, 0.2482]]}}, "notes_on_the_results": {"notes": ["The values with spin–orbit coupling rest on a further run, with no atom moved. All the others leave it out. The coupling's change in the states at the Fermi level is only rough, above all near a band's edge, since its tetrahedra aren't corrected for the bands' curvature.", "The crystal's relaxation began in space group C2/m with 12 atoms in the primitive cell, and ended within 0.03 Å of the higher symmetry of space group Immm.", "Started from a learned potential's guess instead, DFT relaxes the crystal into another form, with space group C2/m and 27.34 Å³ per atom, which is 20 meV per atom lower, and which the energy above the hull doesn't count.", "Neighbours in that form: In1 has 2 Ga at 2.91 Å, 6 In at 3.01 to 3.59 Å and 2 Bi at 3.48 Å. In2 has 1 Ga at 2.78 Å, 3 Bi (1 at 3.01 and 2 at 3.43 Å) and 4 In (2 at 3.15 and 2 at 3.59 Å). In3 has 2 Ga at 2.94 and 2.97 Å, 5 In at 3.06 to 3.52 Å and 2 Bi at 3.18 and 3.56 Å. Ga has 7 In at 2.78 to 2.97 Å. Bi has 9 In at 3.01 to 3.56 Å. The shortest Ga–Ga distance is 3.45 Å and Ga–Bi 3.88 Å.", "The other values and the later notes are of the crystal, and not of that form.", "The InBi in the mixture lies 63 meV per atom below a measured form, which is in space group P4/nmm (COD 9008957).", "No moments survive from a start with parallel spins."]}, "run_times": {"relaxation_and_ground_state": ["The learned potential PET-MAD, first guess at the structure, which DFT may not use (12 atoms): 18 s on 4 vCPUs (AMD EPYC).", "r²SCAN single point, 4 runs (12 atoms): from 24 s (120 k-points, light settings) to 36 s (36 k-points, spin-polarised) on 4 vCPUs (Intel Xeon), summing to 2.1 min.", "r²SCAN single point, 3 runs (12 atoms): from 14 s (120 k-points, spin-polarised, light settings) to 17 s (288 k-points) on 16 vCPUs (Intel Xeon), summing to 46 s.", "r²SCAN relaxation, 6 runs (12 atoms): from 8 s (48 k-points, 3 steps) to 69 s (288 k-points, 6 steps) on 16 vCPUs (Intel Xeon), summing to 3.3 min.", "r²SCAN single point with band energies (12 atoms, 135 k-points, bands at 210 k-points): 22 s on 16 vCPUs (Intel Xeon).", "r²SCAN single point with density of states (12 atoms, 60 k-points, 480-point k-mesh for the density of states): 16 s on 16 vCPUs (Intel Xeon).", "r²SCAN+SOC single point with density of states (12 atoms, 60 k-points, 480-point k-mesh for the density of states): 87 s on 16 vCPUs (Intel Xeon).", "Together these used 1.8 vCPU-hours."]}}